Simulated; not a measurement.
{"formula": "Rb4Pa3US12", "space_group": "Im-3m", "property": "relaxed structure and formation energy", "method": {"name": "r²SCAN+rVV10", "program": "dft", "known_error": "On compounds of Pa to Cm in our tests, with or without rVV10, it missed over 50 measured formation enthalpies by 0.07 to 0.08 eV per atom and 147 volumes by 2.2% on average. Its competing phases and elements may have used any of our builds. Put on one zero, their energies agreed within 0.13 meV per atom in nine of ten, but about one magnetic run in fifty ended in another state."}, "notes": ["A learned potential took the relaxation's first steps, and DFT finished it. No distortion of lower symmetry was looked for, except any that an order of spins or orbitals brings, so the crystal may be unstable against one.", "The values with spin–orbit coupling rest on a further run, with no atom moved and the spins started along c. All the others leave it out. With Pa to Cm we haven't tested the coupling's effect on the formation energy against measurement, and it can differ much between functionals and between programs.", "The hull is built from a list of measured and predicted phases of these elements, in the same method. Most of those were relaxed by a learned potential and then loosely by DFT, which in a few left the potential's cell as it was.", "In our tests the cohesive energies of Th to Cm missed by up to 1 eV per atom.", "A label such as S1 counts that element's sites, in the structure's order.", "The formation energy is relative to bcc Rb, tetragonal Pa, α-U and orthorhombic S₈.", "Our list of phases has no other structure of this formula, so none was compared.", "Few compounds of Pa have been made, so a missing competing phase is likelier than usual.", "A partly filled 5f shell has several states in r²SCAN, and a calculation can end in one that is up to 0.1 eV per atom above the lowest, with another gap and another ranking of the magnetic orders.", "The moments on uranium are the spins alone, without the orbital moment, which opposes the spin and is usually as large or larger. The real moments on uranium, and their order, may be quite different, or they may vanish.", "Protactinium and uranium have no stable isotopes, so this crystal is radioactive.", "Whether the band gap is direct is left open, since the calculated cell, of 40 atoms, is nearly 8 copies of a smaller one, whose bands it folds together. r²SCAN puts the filled 5f levels of uranium too high and the empty ones too low, so the real gap may be much wider than r²SCAN's.", "With spin–orbit coupling a gap in r²SCAN+rVV10 is usually too narrow, so it needn't be nearer the real one than the gap without.", "r²SCAN+rVV10 can choose the wrong magnetic order, or give one to a crystal that really has none."], "caution": "Some of these results are doubtful; see the notes after them.", "structure": {"cell": {"a": 10.45}, "sites": [["Rb", "8c", 0.25, 0.25, 0.25], ["Pa", "6b", 0, 0.5, 0.5], ["U", "2a", 0, 0, 0], ["S", "12d", 0.25, 0, 0.5], ["S", "12e", 0.249, 0, 0]], "relaxed_in": "r²SCAN+rVV10", "before_relaxation": {"source": "a calculated one from the Alexandria database", "space_group": "Im-3m", "cell": {"a": 10.528}, "sites": [["Rb", "8c", 0.25, 0.25, 0.25], ["Pa", "6b", 0, 0.5, 0.5], ["U", "2a", 0, 0, 0], ["S", "12d", 0.25, 0, 0.5], ["S", "12e", 0.2493, 0, 0]]}}, "values": {"formation_energy_eV_per_atom": -1.761, "energy_above_hull_meV_per_atom": 1, "cohesive_energy_eV_per_atom": 5.1, "band_gap_eV": 1.15, "density_g_per_cm3": 4.82, "volume_Å3_per_atom": 28.53, "magnetic_order": "antiferromagnetic", "kind_of_order_is_decided_in_this_method": true, "net_moment_μB_per_formula_unit": 0.0, "formation_energy_with_spin_orbit_eV_per_atom": -1.772, "band_gap_with_spin_orbit_eV": 0.96, "dimensions_of_bonding": 3, "is_polar": false, "nearest_neighbours_Å": {"U–S": 2.6, "Pa–S": 2.61, "Rb–S": 3.69}, "neighbours": {"Rb": "12 S at 3.69 Å [RbS₁₂ cuboctahedron]", "Pa": "6 S (4 at 2.61 and 2 at 2.62 Å) [PaS₆ octahedron]", "U": "6 S at 2.60 Å [US₆ octahedron]", "S1": "2 Pa at 2.61 Å (180° apart) and 4 Rb at 3.69 Å", "S2": "1 U at 2.60 Å, 1 Pa at 2.62 Å and 4 Rb at 3.69 Å"}, "lowest_mixture_of_other_formulas": [{"formula": "RbPaS3", "space_group": "Pm-3m", "share_of_atoms": 0.75, "formation_energy_eV_per_atom": -1.804, "structure_is_from": "OQMD"}, {"formula": "RbUS3", "space_group": "Pm-3m", "share_of_atoms": 0.25, "formation_energy_eV_per_atom": -1.635, "structure_is_from": "Alexandria"}], "energy_above_that_mixture_meV_per_atom": 1}, "notes_on_the_results": {"notes": ["Through its 6 S, Pa shares corners with 4 Pa (Pa–S–Pa 180°) and 2 U. Through its 6 S, U shares corners with 6 Pa. That count leaves out Rb.", "The spins lie 9.0 Å or more apart and hardly couple, so they would be paramagnetic at all but the lowest temperatures.", "Spin–orbit coupling changes the gap by at most a third, and on average narrows the direct gaps by under a third of the least one, so the bands are taken not to be inverted by it. Its band edges weren't searched for again with spin–orbit coupling, so its gap with that may be too wide."]}, "run_times": {"relaxation_and_ground_state": ["The learned potential PET-OMat, first guess at the structure, which DFT may not use (20 atoms): 10 s on 4 vCPUs (AMD EPYC).", "r²SCAN+rVV10 single point, 4 runs (20 atoms): from 13 s (3×3×3 k-mesh, light settings) to 29 s (3×3×3 k-mesh, spin-polarised) on 4 vCPUs (Intel Xeon), summing to 89 s.", "r²SCAN+rVV10 single point, 4 runs (spin-polarised): from 16 s to 31 s (both of those: 40 atoms, 16 k-points, light settings) on 16 vCPUs, summing to 95 s.", "r²SCAN+rVV10 relaxation (20 atoms, 3×3×3 k-mesh, spin-polarised, 6 steps): 1.7 min on 16 vCPUs (Intel Xeon).", "r²SCAN+rVV10 single point with band energies, 3 runs (40 atoms, spin-polarised): from 39 s (8 k-points, bands at 10 k-points) to 1.9 min (32 k-points, bands at 23 k-points) on 16 vCPUs (Intel Xeon), summing to 4.1 min.", "r²SCAN+rVV10+SOC single point with band energies (40 atoms, 8 k-points, bands at 10 k-points): 1.9 min on 16 vCPUs (Intel Xeon).", "Together these used 2.6 vCPU-hours."]}}